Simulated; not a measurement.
{"formula": "CaGaAl", "space_group": "P4/nmm", "property": "electric field gradients and quadrupole couplings", "method": {"name": "r²SCAN", "program": "dft", "known_error": "In our tests on 74 crystals, 83 quadrupole couplings of various elements lay typically 10% from the measured ones, and within 25% four times in five, though small ones can be far off."}, "notes": ["The gradients are for atoms at rest. Vzz is the tensor's principal value of largest size. A coupling is the size of eQVzz/h, for the isotope's tabulated quadrupole moment Q (Stone, IAEA, INDC(NDS)-0833, 2021)."], "caution": "Some of these results are doubtful; see the notes after them.", "structure": {"origin_choice": 2, "cell": {"a": 4.24, "c": 7.369}, "sites": [["Ca", "2c", 0.25, 0.25, 0.3323], ["Ga", "2c", 0.25, 0.25, 0.7759], ["Al", "2a", 0.75, 0.25, 0]], "relaxed_in": "r²SCAN", "starting_structure": "a calculated one from the Alexandria database"}, "values": {"sites": {"Ca": {"Vzz_1e21_V_per_m2": 0.2, "asymmetry": 0.0, "isotope": "43Ca", "quadrupole_coupling_size_MHz": 0.196, "highest_NQR_line_MHz": 0.042}, "Ga": {"Vzz_1e21_V_per_m2": -0.21, "asymmetry": 0.0, "isotope": "69Ga", "quadrupole_coupling_size_MHz": 0.863, "highest_NQR_line_MHz": 0.431}, "Al": {"Vzz_1e21_V_per_m2": -1.38, "asymmetry": 0.0, "Vzz_axis": "along c", "isotope": "27Al", "quadrupole_coupling_size_MHz": 4.88, "highest_NQR_line_MHz": 1.46}}}, "ground_state": {"method": "r²SCAN", "program": "dft", "energy_above_hull_meV_per_atom": 7, "magnetic_order": "none"}, "notes_on_the_results": {"notes": ["By Löwdin's projections, Al's p orbital along the axis of Vzz holds 0.77 electrons, and the two across it 0.65 each on average. These counts move charge from anions to cations, so they compare only between sites with like neighbours, and to about 0.03 electron. In our tests an imbalance of under 0.2 electron followed the gradient poorly.", "At Ca and Ga, a coarser mesh of k-points may change the gradient by up to a quarter, or by 0.04 × 10²¹ V/m² where it is small.", "The remaining notes are on the crystal's structure and ground state.", "Another structure of this formula, one from Alexandria in space group Pnma, lies 6 meV per atom below the crystal."]}, "run_times": {"this_property": ["r²SCAN single point with electric field gradients (6 atoms, 3,072 k-points): 12 s on 16 vCPUs (Intel Xeon).", "r²SCAN single point with electric field gradients (6 atoms, 1,440 k-points): 19 s on 4 vCPUs (Intel Xeon).", "r²SCAN single point (6 atoms, 648 k-points): 15 s on 4 vCPUs (Intel Xeon).", "Together these used 5.5 vCPU-minutes."]}}